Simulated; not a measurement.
{"formula": "Sc6Sn2O", "space_group": "Fm-3m", "property": "Mössbauer parameters", "of": {"nucleus": "119Sn"}, "method": {"name": "r²SCAN", "program": "dft", "known_error": "In our tests its isomer shifts missed 27 measured ones by 0.12 mm/s on average, and its splittings were typically a quarter off, and too large for tin(II)."}, "notes": ["The parameters are for atoms at rest. Velocities are for the γ ray of 23.87 keV.", "The hyperfine field rests on the calculated magnetic order, leaves out its orbital and dipolar parts, and isn't given as a value. At Sb in Pd₂MnSb it was 15% too large (Phys. Rev. C 13, OSTI 7362589).", "The isomer shift is against CaSnO₃ or SnO₂, from the density at the nucleus by a straight line that is fitted to the measured shifts of 27 sites. How well it ranks similar crystals hasn't been tested.", "The values leave out spin–orbit coupling.", "The remaining notes are on the crystal's structure and ground state.", "r²SCAN can give a metal moments that are too large, or that the real one lacks, and can choose the wrong order."], "caution": "The crystal's structure or ground state is in some doubt; see the notes after the results.", "structure": {"cell": {"a": 8.956}, "sites": [["Sc", "24e", 0.2514, 0, 0], ["Sn", "8c", 0.25, 0.25, 0.25], ["O", "4a", 0, 0, 0]], "relaxed_in": "r²SCAN", "starting_structure": "a calculated one from the Alexandria database"}, "values": {"sites": {"Sn": {"isomer_shift_mm_per_s": 1.55, "quadrupole_splitting_mm_per_s": 0, "contact_hyperfine_field_T": null}}}, "ground_state": {"method": "r²SCAN", "program": "dft", "energy_above_hull_meV_per_atom": 47, "magnetic_order": "ferromagnetic"}, "notes_on_the_results": {"notes": ["At Sn the calculation gives a contact hyperfine field of −25.4 T, counted as positive along the crystal's net spin moment.", "By Löwdin's projections, Sn's valence shell holds 1.39 s and 3.54 p electrons. These counts move charge from anions to cations, so they compare only between sites with like neighbours, and to about 0.03 electron. In a few test crystals an s electron was worth about +3.6 mm/s of shift, and a p electron −0.4.", "The remaining notes are on the crystal's structure and ground state.", "Another structure of this formula, one from Alexandria in space group P-3m1, lies 41 meV per atom below the crystal."]}, "run_times": {"this_property": ["r²SCAN single point with electric field gradients (9 atoms, 13×13×13 k-mesh, spin-polarised): 19 s on 16 vCPUs (AMD EPYC).", "r²SCAN single point with electric field gradients (9 atoms, 1,024 k-points, spin-polarised): 38 s on 4 vCPUs (AMD EPYC).", "r²SCAN single point (9 atoms, 8×8×8 k-mesh, spin-polarised): 35 s on 4 vCPUs (AMD EPYC).", "Together these used 9.9 vCPU-minutes."]}}